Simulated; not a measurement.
{"formula": "Cd2GeSiAs4", "space_group": "I-4", "property": "vacancy", "of": {"defect": "Cd vacancy", "site": ["Cd", "2c", 0, 0.5, 0.25], "charge": 0}, "method": {"name": "r²SCAN+rVV10 supercell, relaxed in a fixed cell", "program": "dft", "known_error": "In 25 pure metals the vacancy's energy was 0.3 eV from the measured one on average and up to 1.1 eV off, and five vacancies other than O's in compounds with a gap were 0.2 to 1.1 eV too low; no alloy or metallic compound was checked, and of magnetic compounds only two oxides, whose O vacancies were 0.3 and 0.9 eV too high."}, "notes": ["It is in a supercell of 64 atoms that repeats every 11.9 Å.", "In the compound the chemical potential of Cd is at most its element's, and wherever it is lower, the vacancy costs less by as much.", "This functional tends to spread holes that may really be localised, with a distortion and a deep level, and no starting structure was made to localise a single one.", "Only the neutral defect was calculated, though in a crystal with a gap a charged one may cost less.", "An element's sites are numbered in the order in which the structure lists them."], "caution": "Some of these results are doubtful; see the notes after them.", "structure": {"cell": {"a": 5.927, "c": 11.061}, "sites": [["Cd", "2a", 0, 0, 0], ["Cd", "2c", 0, 0.5, 0.25], ["Ge", "2b", 0, 0, 0.5], ["Si", "2d", 0, 0.5, 0.75], ["As", "8g", 0.2158, 0.2557, 0.6278]], "relaxed_in": "r²SCAN+rVV10", "starting_structure": "a calculated one from the Open Quantum Materials Database"}, "values": {"formation_energy_with_its_atom_put_in_its_element_eV": 2.04, "the_same_with_no_atom_moved_eV": 2.81, "element_as": "hcp Cd (space group P6_3/mmc)", "change_of_net_moment_muB": 0.0}, "ground_state": {"method": "r²SCAN+rVV10", "program": "dft", "energy_above_hull_meV_per_atom": 0, "magnetic_order": "none"}, "notes_on_the_results": {"notes": ["Of the sites that DFT relaxed, the cheapest is Cd2.", "Relaxing moves the nearest atoms: 4 As by 0.33 Å inwards.", "The crystal's gap in r²SCAN+rVV10 is 0.65 eV, and the vacancy leaves 2.0 holes in the valence band or near it. Electrons or holes crowd the band of so small a cell, and an estimate of that, 0.35 eV, has been taken off the energy. Even so, the vacancy's energy can lie 0.5 eV from a lone one's.", "A learned potential (PET-OMat) gave DFT its first guesses, and found no other low minimum by pushing the atoms around this vacancy. From the undistorted crystal, DFT reached the same energy. Four further starting structures for DFT had a new bond between two of the vacancy's anions. Those gave no clearly lower form. Also relaxed: Cd1, 0.02 eV higher (its largest move is As's 0.35 Å).", "The remaining notes are on the crystal's structure and ground state.", "At its size, the gap in r²SCAN+rVV10 is typically 20 to 40% too narrow, by our tests, and can be under half the real one."]}, "run_times": {"this_property": ["The learned potential PET-OMat, relaxations of a supercell with a vacancy (63 atoms, 2 defect positions): 31 s on 16 vCPUs (Intel Xeon).", "r²SCAN+rVV10 relaxation in a fixed cell, 7 runs (9 k-points): from 40 s (63 atoms, 4 steps) to 1.8 min (63 atoms, 8 steps) on 16 vCPUs, summing to 7.8 min.", "r²SCAN+rVV10 relaxation in a fixed cell, 2 runs (63 atoms, 9 k-points, 5 steps): 2.6 to 8.0 min each on 4 vCPUs.", "r²SCAN+rVV10 single point, 13 runs (63 atoms): from 35 s to 98 s (both of those: 9 k-points, spin-polarised) on 16 vCPUs, summing to 15 min.", "r²SCAN+rVV10 single point, 8 runs: from 12 s (8 atoms, 72 k-points) to 8.0 min (63 atoms, 9 k-points, spin-polarised) on 4 vCPUs (Intel Xeon), summing to 31 min.", "Together these used 8.9 vCPU-hours.", "Its runs, timed or not, include those on the perfect crystal, but not any shared ones behind its element's energy."]}}